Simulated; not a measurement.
{"material": "amorphous Zn₀.₆Ta₀.₄O₁.₆ on GaN", "family": "amorphous insulators on GaN and silicon carbide", "design": {"channel": "GaN", "host": "Zn", "guest": "Ta", "share": 0.4, "nitrogen": 0}, "what": "one periodic stack of amorphous Zn₀.₆Ta₀.₄O₁.₆ and GaN(0001), with two interfaces", "formula": "Ga120Ta18Zn27H18N120O81", "method": "Quenched from the melt with the learned potential PET-MAD, and partly relaxed in r²SCAN with the channel's inner planes held. The barriers use this stack's line-up, HSE06 edges for the channel, and dielectric-dependent PBE0 edges for the vibrating glass. The channel is two mirrored halves, whose backs are capped with hydrogen and face each other across a gap.", "check_against_measurements": {"summary": "Barriers for holes were compared with 18 photoemission values from three groups, mostly of simple oxides on GaN. A change of insulator within one group's values was 0.63 eV off, against 1.03 eV for predicting no change, but among the metal oxides alone it was hardly better than predicting no change. Barriers for electrons failed the same check (1.6 eV off, no better than no change), and oxynitrides, the interface's own dipole and the other properties are unchecked.", "properties": {"barrier for holes": {"bar": "missed, with an error in a change of 0.63 eV, where 0.5 was allowed and predicting no change gives 1.03", "least_change_taken_as_resolved": "0.65 eV"}}, "failed": {"barrier for electrons": "an error in a change of 1.63 eV, against a bar of 0.50 and 1.60 for predicting no change"}}, "known_limit": "Against 12 measured cases on GaN and SiC, ten of this method's conduction edges were within about 0.8 eV, as often high as low. MgO's was about 3 eV too low, and that of an oxide of Al and Ti 1.5 eV too high. So a change in the barrier for electrons between insulators was no better than predicting none.", "caveats": ["By our own rule, a cell is partly crystallised if its cations' strongest Bragg peak is over half a perfect crystal's. Glassy ones have 0.15 to 0.4 of it, and some lie between.", "The hybrid's gaps of these glasses can miss those of real films by about 2 eV either way. Silica's is 9.9 eV against a measured 8.9 (Afanas'ev and Stesmans, 2000), and MgO's barriers on GaN are 2.3 eV for holes and 0.1 for electrons, against a measured 1.2 and 2.8 (Supardan and colleagues, 2019)."], "against_photoemission": "This very pair wasn't compared. In the check's ZnO on GaN, the barrier for holes is 0.71 eV below one group's measured value. This design may miss by another amount.", "quench_ps": 14.1, "partly_crystallised": false, "strongest_bragg_peak_of_the_cations": 0.312, "barriers_ev": {"electrons": 0.878, "holes": 1.199}, "r2scan_gap_at_one_k_point_ev": 2.392, "largest_force_left_ev_angstrom": 0.385, "structure_from_learned_potential": {"lattice_angstrom": [[9.567, 5.524, 0.0], [-9.567, 5.524, 0.0], [0.0, 0.0, 47.034]], "sites_fractional": [["Ga", 0.0048, 0.5025, 0.5971], ["Ga", 0.1684, 0.8353, 0.5971], ["Ga", 0.0015, 0.0024, 0.5956], ["Ga", 0.1695, 0.3359, 0.5948], ["Ga", 0.3358, 0.6708, 0.5993], ["Ga", 0.3368, 0.1711, 0.5963], ["Ga", 0.4985, 0.4996, 0.5952], ["Ga", 0.6706, 0.8373, 0.5965], ["Ga", 0.5008, 0.0052, 0.5957], ["Ga", 0.6678, 0.3358, 0.596], ["Ga", 0.8361, 0.672, 0.5962], ["Ga", 0.8357, 0.1692, 0.5946], ["N", 0.1713, 0.6707, 0.5832], ["N", 0.3335, 0.0027, 0.5829], ["N", 0.1691, 0.1683, 0.5825], ["N", 0.3337, 0.5053, 0.5828], ["N", 0.5024, 0.8367, 0.5841], ["N", 0.5018, 0.3354, 0.5819], ["N", 0.6669, 0.668, 0.5835], ["N", 0.8352, 0.0016, 0.5819], ["N", 0.6693, 0.1696, 0.5824], ["N", 0.8358, 0.5038, 0.5839], ["N", 0.0026, 0.8363, 0.5825], ["N", 0.0024, 0.3359, 0.5824], ["Ga", 0.1679, 0.6674, 0.5419], ["Ga", 0.3329, 0.0001, 0.5414], ["Ga", 0.1671, 0.1666, 0.5411], ["Ga", 0.3333, 0.5015, 0.5414], ["Ga", 0.4998, 0.8331, 0.542], ["Ga", 0.5, 0.3332, 0.541], ["Ga", 0.6668, 0.6669, 0.5415], ["Ga", 0.8335, 0.9999, 0.5409], ["Ga", 0.6668, 0.1669, 0.5411], ["Ga", 0.834, 0.5005, 0.5418], ["Ga", 0.0009, 0.8338, 0.5413], ["Ga", 0.0004, 0.3341, 0.5411], ["N", 0.0, 0.5, 0.5277], ["N", 0.1667, 0.8333, 0.5277], ["N", 0.0, 0.0, 0.5277], ["N", 0.1667, 0.3333, 0.5277], ["N", 0.3333, 0.6667, 0.5277], ["N", 0.3333, 0.1667, 0.5277], ["N", 0.5, 0.5, 0.5277], ["N", 0.6667, 0.8333, 0.5277], ["N", 0.5, 0.0, 0.5277], ["N", 0.6667, 0.3333, 0.5277], ["N", 0.8333, 0.6667, 0.5277], ["N", 0.8333, 0.1667, 0.5277], ["Ga", 0.0, 0.5, 0.4861], ["Ga", 0.1667, 0.8333, 0.4861], ["Ga", 0.0, 0.0, 0.4861], ["Ga", 0.1667, 0.3333, 0.4861], ["Ga", 0.3333, 0.6667, 0.4861], ["Ga", 0.3333, 0.1667, 0.4861], ["Ga", 0.5, 0.5, 0.4861], ["Ga", 0.6667, 0.8333, 0.4861], ["Ga", 0.5, 0.0, 0.4861], ["Ga", 0.6667, 0.3333, 0.4861], ["Ga", 0.8333, 0.6667, 0.4861], ["Ga", 0.8333, 0.1667, 0.4861], ["N", 0.1667, 0.6667, 0.4725], ["N", 0.3333, 1.0, 0.4725], ["N", 0.1667, 0.1667, 0.4725], ["N", 0.3333, 0.5, 0.4725], ["N", 0.5, 0.8333, 0.4725], ["N", 0.5, 0.3333, 0.4725], ["N", 0.6667, 0.6667, 0.4725], ["N", 0.8333, 1.0, 0.4725], ["N", 0.6667, 0.1667, 0.4725], ["N", 0.8333, 0.5, 0.4725], ["N", 0.0, 0.8333, 0.4725], ["N", 1.0, 0.3333, 0.4725], ["Ga", 0.1667, 0.6667, 0.4309], ["Ga", 0.3333, 1.0, 0.4309], ["Ga", 0.1667, 0.1667, 0.4309], ["Ga", 0.3333, 0.5, 0.4309], ["Ga", 0.5, 0.8333, 0.4309], ["Ga", 0.5, 0.3333, 0.4309], ["Ga", 0.6667, 0.6667, 0.4309], ["Ga", 0.8333, 1.0, 0.4309], ["Ga", 0.6667, 0.1667, 0.4309], ["Ga", 0.8333, 0.5, 0.4309], ["Ga", 0.0, 0.8333, 0.4309], ["Ga", 1.0, 0.3333, 0.4309], ["N", 0.0, 0.5, 0.4173], ["N", 0.1667, 0.8333, 0.4173], ["N", 0.0, 0.0, 0.4173], ["N", 0.1667, 0.3333, 0.4173], ["N", 0.3333, 0.6667, 0.4173], ["N", 0.3333, 0.1667, 0.4173], ["N", 0.5, 0.5, 0.4173], ["N", 0.6667, 0.8333, 0.4173], ["N", 0.5, 0.0, 0.4173], ["N", 0.6667, 0.3333, 0.4173], ["N", 0.8333, 0.6667, 0.4173], ["N", 0.8333, 0.1667, 0.4173], ["Ga", 0.0, 0.5, 0.3757], ["Ga", 0.1667, 0.8333, 0.3757], ["Ga", 0.0, 0.0, 0.3757], ["Ga", 0.1667, 0.3333, 0.3757], ["Ga", 0.3333, 0.6667, 0.3757], ["Ga", 0.3333, 0.1667, 0.3757], ["Ga", 0.5, 0.5, 0.3757], ["Ga", 0.6667, 0.8333, 0.3757], ["Ga", 0.5, 0.0, 0.3757], ["Ga", 0.6667, 0.3333, 0.3757], ["Ga", 0.8333, 0.6667, 0.3757], ["Ga", 0.8333, 0.1667, 0.3757], ["N", 0.1667, 0.6667, 0.3621], ["N", 0.3333, 1.0, 0.3621], ["N", 0.1667, 0.1667, 0.3621], ["N", 0.3333, 0.5, 0.3621], ["N", 0.5, 0.8333, 0.3621], ["N", 0.5, 0.3333, 0.3621], ["N", 0.6667, 0.6667, 0.3621], ["N", 0.8333, 1.0, 0.3621], ["N", 0.6667, 0.1667, 0.3621], ["N", 0.8333, 0.5, 0.3621], ["N", 0.0, 0.8333, 0.3621], ["N", 1.0, 0.3333, 0.3621], ["H", 0.3333, 1.0, 0.3404], ["H", 0.1667, 0.1667, 0.3404], ["H", 0.3333, 0.5, 0.3404], ["H", 0.5, 0.8333, 0.3404], ["H", 0.6667, 0.6667, 0.3404], ["H", 0.6667, 0.1667, 0.3404], ["H", 0.8333, 0.5, 0.3404], ["H", 0.0, 0.8333, 0.3404], ["H", 1.0, 0.3333, 0.3404], ["Ga", 0.0024, 0.499, 0.0017], ["Ga", 0.1667, 0.8305, 0.9977], ["Ga", 0.9997, 0.998, 0.0001], ["Ga", 0.1687, 0.3307, 0.0011], ["Ga", 0.335, 0.6637, 0.9989], ["Ga", 0.3331, 0.1667, 0.0011], ["Ga", 0.5017, 0.5036, 0.9994], ["Ga", 0.6682, 0.8354, 0.9996], ["Ga", 0.4967, 0.999, 0.9997], ["Ga", 0.6629, 0.3298, 0.0007], ["Ga", 0.8352, 0.6671, 0.0001], ["Ga", 0.8304, 0.164, 0.0002], ["N", 0.1704, 0.6665, 0.0135], ["N", 0.3309, 0.9976, 0.0132], ["N", 0.1659, 0.1633, 0.0144], ["N", 0.3355, 0.5007, 0.0139], ["N", 0.4992, 0.8326, 0.0127], ["N", 0.4995, 0.3362, 0.0136], ["N", 0.6692, 0.6697, 0.0135], ["N", 0.8332, 0.9999, 0.0137], ["N", 0.6633, 0.1639, 0.014], ["N", 0.832, 0.4975, 0.0134], ["N", 0.0025, 0.832, 0.0134], ["N", 0.9986, 0.3289, 0.0137], ["Ga", 0.168, 0.6675, 0.0549], ["Ga", 0.3327, 0.999, 0.0548], ["Ga", 0.1665, 0.166, 0.0554], ["Ga", 0.3341, 0.5006, 0.0551], ["Ga", 0.4998, 0.8331, 0.0547], ["Ga", 0.4999, 0.3342, 0.0551], ["Ga", 0.6672, 0.6673, 0.0549], ["Ga", 0.8334, 0.9999, 0.0551], ["Ga", 0.6662, 0.1661, 0.0553], ["Ga", 0.833, 0.4998, 0.0551], ["Ga", 0.001, 0.8333, 0.0548], ["Ga", 0.9997, 0.3324, 0.0552], ["N", 0.0, 0.5, 0.0688], ["N", 0.1667, 0.8333, 0.0688], ["N", 0.0, 0.0, 0.0688], ["N", 0.1667, 0.3333, 0.0688], ["N", 0.3333, 0.6667, 0.0688], ["N", 0.3333, 0.1667, 0.0688], ["N", 0.5, 0.5, 0.0688], ["N", 0.6667, 0.8333, 0.0688], ["N", 0.5, 0.0, 0.0688], ["N", 0.6667, 0.3333, 0.0688], ["N", 0.8333, 0.6667, 0.0688], ["N", 0.8333, 0.1667, 0.0688], ["Ga", 0.0, 0.5, 0.1104], ["Ga", 0.1667, 0.8333, 0.1104], ["Ga", 0.0, 0.0, 0.1104], ["Ga", 0.1667, 0.3333, 0.1104], ["Ga", 0.3333, 0.6667, 0.1104], ["Ga", 0.3333, 0.1667, 0.1104], ["Ga", 0.5, 0.5, 0.1104], ["Ga", 0.6667, 0.8333, 0.1104], ["Ga", 0.5, 0.0, 0.1104], ["Ga", 0.6667, 0.3333, 0.1104], ["Ga", 0.8333, 0.6667, 0.1104], ["Ga", 0.8333, 0.1667, 0.1104], ["N", 0.1667, 0.6667, 0.124], ["N", 0.3333, 1.0, 0.124], ["N", 0.1667, 0.1667, 0.124], ["N", 0.3333, 0.5, 0.124], ["N", 0.5, 0.8333, 0.124], ["N", 0.5, 0.3333, 0.124], ["N", 0.6667, 0.6667, 0.124], ["N", 0.8333, 1.0, 0.124], ["N", 0.6667, 0.1667, 0.124], ["N", 0.8333, 0.5, 0.124], ["N", 0.0, 0.8333, 0.124], ["N", 1.0, 0.3333, 0.124], ["Ga", 0.1667, 0.6667, 0.1657], ["Ga", 0.3333, 1.0, 0.1657], ["Ga", 0.1667, 0.1667, 0.1657], ["Ga", 0.3333, 0.5, 0.1657], ["Ga", 0.5, 0.8333, 0.1657], ["Ga", 0.5, 0.3333, 0.1657], ["Ga", 0.6667, 0.6667, 0.1657], ["Ga", 0.8333, 1.0, 0.1657], ["Ga", 0.6667, 0.1667, 0.1657], ["Ga", 0.8333, 0.5, 0.1657], ["Ga", 0.0, 0.8333, 0.1657], ["Ga", 1.0, 0.3333, 0.1657], ["N", 0.0, 0.5, 0.1793], ["N", 0.1667, 0.8333, 0.1793], ["N", 0.0, 0.0, 0.1793], ["N", 0.1667, 0.3333, 0.1793], ["N", 0.3333, 0.6667, 0.1793], ["N", 0.3333, 0.1667, 0.1793], ["N", 0.5, 0.5, 0.1793], ["N", 0.6667, 0.8333, 0.1793], ["N", 0.5, 0.0, 0.1793], ["N", 0.6667, 0.3333, 0.1793], ["N", 0.8333, 0.6667, 0.1793], ["N", 0.8333, 0.1667, 0.1793], ["Ga", 0.0, 0.5, 0.2209], ["Ga", 0.1667, 0.8333, 0.2209], ["Ga", 0.0, 0.0, 0.2209], ["Ga", 0.1667, 0.3333, 0.2209], ["Ga", 0.3333, 0.6667, 0.2209], ["Ga", 0.3333, 0.1667, 0.2209], ["Ga", 0.5, 0.5, 0.2209], ["Ga", 0.6667, 0.8333, 0.2209], ["Ga", 0.5, 0.0, 0.2209], ["Ga", 0.6667, 0.3333, 0.2209], ["Ga", 0.8333, 0.6667, 0.2209], ["Ga", 0.8333, 0.1667, 0.2209], ["N", 0.1667, 0.6667, 0.2345], ["N", 0.3333, 1.0, 0.2345], ["N", 0.1667, 0.1667, 0.2345], ["N", 0.3333, 0.5, 0.2345], ["N", 0.5, 0.8333, 0.2345], ["N", 0.5, 0.3333, 0.2345], ["N", 0.6667, 0.6667, 0.2345], ["N", 0.8333, 1.0, 0.2345], ["N", 0.6667, 0.1667, 0.2345], ["N", 0.8333, 0.5, 0.2345], ["N", 0.0, 0.8333, 0.2345], ["N", 1.0, 0.3333, 0.2345], ["H", 0.3333, 1.0, 0.2562], ["H", 0.1667, 0.1667, 0.2562], ["H", 0.3333, 0.5, 0.2562], ["H", 0.5, 0.8333, 0.2562], ["H", 0.6667, 0.6667, 0.2562], ["H", 0.6667, 0.1667, 0.2562], ["H", 0.8333, 0.5, 0.2562], ["H", 0.0, 0.8333, 0.2562], ["H", 1.0, 0.3333, 0.2562], ["Ta", 0.4764, 0.1756, 0.9345], ["Ta", 0.147, 0.6993, 0.8689], ["O", 0.6542, 0.4804, 0.7337], ["O", 0.3378, 0.017, 0.6792], ["O", 0.9992, 0.868, 0.9055], ["O", 0.3408, 0.1775, 0.6361], ["O", 0.681, 0.7804, 0.7542], ["O", 0.9613, 0.858, 0.7919], ["O", 0.3457, 0.6504, 0.9583], ["O", 0.3637, 0.3289, 0.7548], ["Zn", 0.9022, 0.924, 0.8239], ["Zn", 0.3942, 0.9226, 0.8163], ["O", 0.2655, 0.4078, 0.8267], ["Zn", 0.8681, 0.8412, 0.9406], ["O", 0.8601, 0.0179, 0.6797], ["O", 0.4902, 0.6746, 0.8188], ["Zn", 0.8434, 0.7236, 0.8833], ["O", 0.0113, 0.4942, 0.9627], ["O", 0.6401, 0.3097, 0.6344], ["O", 0.1985, 0.8895, 0.8651], ["O", 0.3339, 0.4927, 0.6801], ["Ta", 0.5177, 0.1812, 0.6609], ["O", 0.9981, 0.002, 0.9613], ["O", 0.0221, 0.3466, 0.9194], ["O", 0.1731, 0.1478, 0.8009], ["O", 0.494, 0.3346, 0.6804], ["O", 0.8793, 0.5796, 0.6897], ["Zn", 0.4285, 0.3878, 0.887], ["O", 0.9463, 0.7011, 0.7463], ["O", 0.6667, 0.8541, 0.9598], ["O", 0.6432, 0.3139, 0.9612], ["Ta", 0.6222, 0.6201, 0.8287], ["O", 0.1636, 0.8355, 0.6365], ["O", 0.7037, 0.3872, 0.8484], ["O", 0.8036, 0.0389, 0.9088], ["O", 0.6426, 0.1592, 0.6831], ["O", 0.8379, 0.4917, 0.9202], ["Ta", 0.6628, 0.2612, 0.82], ["O", 0.6934, 0.8525, 0.636], ["O", 0.7782, 0.7621, 0.8481], ["Zn", 0.6153, 0.0128, 0.7104], ["Zn", 0.303, 0.7637, 0.7649], ["O", 0.1928, 0.3333, 0.9629], ["O", 0.0556, 0.0164, 0.8514], ["O", 0.5291, 0.4848, 0.8542], ["O", 0.191, 0.687, 0.9059], ["Zn", 0.1697, 0.4762, 0.9453], ["O", 0.714, 0.0571, 0.7437], ["O", 0.6125, 0.1335, 0.9161], ["Ta", 0.2892, 0.5902, 0.8218], ["O", 0.7853, 0.9753, 0.8032], ["O", 0.5761, 0.2881, 0.7876], ["O", 0.855, 0.7074, 0.6357], ["Zn", 0.1696, 0.9996, 0.6564], ["O", 0.1672, 0.8064, 0.9589], ["O", 0.6981, 0.7026, 0.9146], ["Zn", 0.3191, 0.8028, 0.939], ["O", 0.791, 0.1542, 0.961], ["Zn", 0.3052, 0.9964, 0.7193], ["Ta", 0.6708, 0.9226, 0.7719], ["Ta", 0.156, 0.0127, 0.8867], ["O", 0.5164, 0.8681, 0.6825], ["O", 0.4738, 0.1519, 0.733], ["Ta", 0.3424, 0.3492, 0.6611], ["O", 0.5374, 0.0841, 0.8317], ["O", 0.8311, 0.2804, 0.8087], ["O", 0.843, 0.6703, 0.9608], ["Ta", 0.9954, 0.1815, 0.6586], ["Zn", 0.8419, 0.3433, 0.9436], ["O", 0.4837, 0.8745, 0.7813], ["Zn", 0.0126, 0.316, 0.7238], ["Zn", 0.6579, 0.0006, 0.6534], ["O", 0.0161, 0.4817, 0.7314], ["O", 0.8458, 0.1598, 0.6341], ["O", 0.6749, 0.5698, 0.7958], ["O", 0.1664, 0.1781, 0.6776], ["O", 0.3154, 0.0596, 0.9112], ["Zn", 0.7479, 0.6523, 0.7591], ["Ta", 0.5187, 0.3145, 0.7518], ["O", 0.1589, 0.6744, 0.6842], ["Zn", 0.0386, 0.0426, 0.7106], ["Ta", 0.8337, 0.8324, 0.6615], ["Zn", 0.1685, 0.5216, 0.6603], ["O", 0.2307, 0.8694, 0.7909], ["O", 0.305, 0.2091, 0.8647], ["Ta", 0.0884, 0.8603, 0.7679], ["O", 0.1656, 0.3171, 0.6346], ["O", 0.0175, 0.5089, 0.6355], ["Ta", 0.0319, 0.636, 0.7151], ["O", 0.033, 0.1719, 0.7365], ["O", 0.4015, 0.5285, 0.9074], ["Zn", 0.6826, 0.5017, 0.9407], ["O", 0.1553, 0.0135, 0.7422], ["O", 0.2323, 0.5933, 0.7861], ["O", 0.508, 0.8306, 0.9187], ["O", 0.3394, 0.169, 0.9617], ["Zn", 0.6796, 0.521, 0.6934], ["O", 0.1169, 0.5281, 0.8463], ["O", 0.2056, 0.7998, 0.735], ["O", 0.3431, 0.6794, 0.6389], ["Zn", 0.8112, 0.4296, 0.8821], ["Zn", 0.4909, 0.6871, 0.6692], ["Zn", 0.3307, 0.8379, 0.6611], ["Ta", 0.6555, 0.0067, 0.9351], ["Zn", 0.9579, 0.3481, 0.8385], ["O", 0.9542, 0.6333, 0.8694], ["Zn", 0.1728, 0.1995, 0.7626], ["O", 0.6755, 0.6894, 0.6808], ["O", 0.525, 0.3405, 0.915], ["O", 0.9968, 0.0063, 0.6353], ["Zn", 0.0007, 0.65, 0.9421], ["Zn", 0.9972, 0.6556, 0.6525], ["O", 0.0359, 0.2334, 0.8541], ["Ta", 0.184, 0.2137, 0.837], ["O", 0.9934, 0.8797, 0.6854], ["O", 0.105, 0.1515, 0.9044], ["O", 0.5353, 0.5437, 0.9605], ["O", 0.3156, 0.7593, 0.8412], ["Ta", 0.958, 0.2053, 0.8939], ["O", 0.8554, 0.279, 0.8752], ["O", 0.0211, 0.3273, 0.6817], ["O", 0.5002, 0.0204, 0.6352], ["Ta", 0.5218, 0.6632, 0.9317], ["O", 0.4632, 0.4719, 0.6334], ["O", 0.487, 0.9999, 0.9594], ["Zn", 0.1578, 0.1637, 0.9459]]}, "structure_after_r2scan": {"lattice_angstrom": [[9.567, 5.524, 0.0], [-9.567, 5.524, 0.0], [0.0, 0.0, 47.034]], "sites_fractional": [["Ga", 0.0042, 0.5005, 0.5979], ["Ga", 0.167, 0.8332, 0.5979], ["Ga", 0.0001, 0.9998, 0.596], ["Ga", 0.1676, 0.3341, 0.5957], ["Ga", 0.3357, 0.6699, 0.5995], ["Ga", 0.3354, 0.1693, 0.5964], ["Ga", 0.4968, 0.4972, 0.5957], ["Ga", 0.6693, 0.8358, 0.597], ["Ga", 0.5003, 0.0034, 0.5959], ["Ga", 0.6668, 0.3343, 0.5957], ["Ga", 0.8353, 0.6692, 0.5962], ["Ga", 0.835, 0.1668, 0.5958], ["N", 0.1704, 0.6691, 0.5837], ["N", 0.3323, 0.0008, 0.5832], ["N", 0.1676, 0.167, 0.5829], ["N", 0.3322, 0.5033, 0.5832], ["N", 0.5021, 0.8354, 0.5841], ["N", 0.5005, 0.3337, 0.5819], ["N", 0.6659, 0.6662, 0.5838], ["N", 0.8342, 0.9997, 0.5823], ["N", 0.6693, 0.1681, 0.5827], ["N", 0.8358, 0.5019, 0.584], ["N", 0.0019, 0.8343, 0.5828], ["N", 0.0009, 0.3338, 0.5829], ["Ga", 0.1677, 0.6673, 0.5422], ["Ga", 0.3326, 0.9998, 0.5417], ["Ga", 0.1669, 0.1666, 0.5414], ["Ga", 0.3329, 0.5011, 0.5417], ["Ga", 0.4998, 0.833, 0.5421], ["Ga", 0.4998, 0.3331, 0.541], ["Ga", 0.6666, 0.6667, 0.5417], ["Ga", 0.8334, 0.9998, 0.5412], ["Ga", 0.667, 0.1667, 0.5413], ["Ga", 0.8342, 0.5004, 0.5419], ["Ga", 0.0009, 0.8337, 0.5415], ["Ga", 0.0002, 0.3338, 0.5414], ["N", 0.0, 0.5, 0.5277], ["N", 0.1667, 0.8333, 0.5277], ["N", 0.0, 0.0, 0.5277], ["N", 0.1667, 0.3333, 0.5277], ["N", 0.3333, 0.6667, 0.5277], ["N", 0.3333, 0.1667, 0.5277], ["N", 0.5, 0.5, 0.5277], ["N", 0.6667, 0.8333, 0.5277], ["N", 0.5, 0.0, 0.5277], ["N", 0.6667, 0.3333, 0.5277], ["N", 0.8333, 0.6667, 0.5277], ["N", 0.8333, 0.1667, 0.5277], ["Ga", 0.0, 0.5, 0.4861], ["Ga", 0.1667, 0.8333, 0.4861], ["Ga", 0.0, 0.0, 0.4861], ["Ga", 0.1667, 0.3333, 0.4861], ["Ga", 0.3333, 0.6667, 0.4861], ["Ga", 0.3333, 0.1667, 0.4861], ["Ga", 0.5, 0.5, 0.4861], ["Ga", 0.6667, 0.8333, 0.4861], ["Ga", 0.5, 0.0, 0.4861], ["Ga", 0.6667, 0.3333, 0.4861], ["Ga", 0.8333, 0.6667, 0.4861], ["Ga", 0.8333, 0.1667, 0.4861], ["N", 0.1667, 0.6667, 0.4725], ["N", 0.3333, 1.0, 0.4725], ["N", 0.1667, 0.1667, 0.4725], ["N", 0.3333, 0.5, 0.4725], ["N", 0.5, 0.8333, 0.4725], ["N", 0.5, 0.3333, 0.4725], ["N", 0.6667, 0.6667, 0.4725], ["N", 0.8333, 1.0, 0.4725], ["N", 0.6667, 0.1667, 0.4725], ["N", 0.8333, 0.5, 0.4725], ["N", 0.0, 0.8333, 0.4725], ["N", 1.0, 0.3333, 0.4725], ["Ga", 0.1667, 0.6667, 0.4309], ["Ga", 0.3333, 1.0, 0.4309], ["Ga", 0.1667, 0.1667, 0.4309], ["Ga", 0.3333, 0.5, 0.4309], ["Ga", 0.5, 0.8333, 0.4309], ["Ga", 0.5, 0.3333, 0.4309], ["Ga", 0.6667, 0.6667, 0.4309], ["Ga", 0.8333, 1.0, 0.4309], ["Ga", 0.6667, 0.1667, 0.4309], ["Ga", 0.8333, 0.5, 0.4309], ["Ga", 0.0, 0.8333, 0.4309], ["Ga", 1.0, 0.3333, 0.4309], ["N", 0.0, 0.5, 0.4173], ["N", 0.1667, 0.8333, 0.4173], ["N", 0.0, 0.0, 0.4173], ["N", 0.1667, 0.3333, 0.4173], ["N", 0.3333, 0.6667, 0.4173], ["N", 0.3333, 0.1667, 0.4173], ["N", 0.5, 0.5, 0.4173], ["N", 0.6667, 0.8333, 0.4173], ["N", 0.5, 0.0, 0.4173], ["N", 0.6667, 0.3333, 0.4173], ["N", 0.8333, 0.6667, 0.4173], ["N", 0.8333, 0.1667, 0.4173], ["Ga", 0.0, 0.5, 0.3757], ["Ga", 0.1667, 0.8333, 0.3757], ["Ga", 0.0, 0.0, 0.3757], ["Ga", 0.1667, 0.3333, 0.3757], ["Ga", 0.3333, 0.6667, 0.3757], ["Ga", 0.3333, 0.1667, 0.3757], ["Ga", 0.5, 0.5, 0.3757], ["Ga", 0.6667, 0.8333, 0.3757], ["Ga", 0.5, 0.0, 0.3757], ["Ga", 0.6667, 0.3333, 0.3757], ["Ga", 0.8333, 0.6667, 0.3757], ["Ga", 0.8333, 0.1667, 0.3757], ["N", 0.1667, 0.6667, 0.3621], ["N", 0.3333, 1.0, 0.3621], ["N", 0.1667, 0.1667, 0.3621], ["N", 0.3333, 0.5, 0.3621], ["N", 0.5, 0.8333, 0.3621], ["N", 0.5, 0.3333, 0.3621], ["N", 0.6667, 0.6667, 0.3621], ["N", 0.8333, 1.0, 0.3621], ["N", 0.6667, 0.1667, 0.3621], ["N", 0.8333, 0.5, 0.3621], ["N", 0.0, 0.8333, 0.3621], ["N", 1.0, 0.3333, 0.3621], ["H", 0.3333, 1.0, 0.3404], ["H", 0.1667, 0.1667, 0.3404], ["H", 0.3333, 0.5, 0.3404], ["H", 0.5, 0.8333, 0.3404], ["H", 0.6667, 0.6667, 0.3404], ["H", 0.6667, 0.1667, 0.3404], ["H", 0.8333, 0.5, 0.3404], ["H", 0.0, 0.8333, 0.3404], ["H", 1.0, 0.3333, 0.3404], ["Ga", 0.0021, 0.4998, 0.0015], ["Ga", 0.1668, 0.8312, 0.9978], ["Ga", 0.9997, 0.9988, 0.9998], ["Ga", 0.1688, 0.3311, 0.0011], ["Ga", 0.3348, 0.6644, 0.9988], ["Ga", 0.333, 0.1671, 0.0005], ["Ga", 0.5022, 0.505, 0.9992], ["Ga", 0.6679, 0.8367, 0.9995], ["Ga", 0.4967, 0.9999, 0.9995], ["Ga", 0.6621, 0.3301, 0.0005], ["Ga", 0.8358, 0.6683, 0.9998], ["Ga", 0.83, 0.165, 0.0001], ["N", 0.1705, 0.6669, 0.0135], ["N", 0.3313, 0.9989, 0.0131], ["N", 0.1663, 0.1638, 0.0141], ["N", 0.3359, 0.5014, 0.0137], ["N", 0.499, 0.8334, 0.0126], ["N", 0.499, 0.3369, 0.0133], ["N", 0.6697, 0.671, 0.0132], ["N", 0.8334, 0.001, 0.0135], ["N", 0.6633, 0.1648, 0.0139], ["N", 0.8315, 0.498, 0.0131], ["N", 0.0026, 0.833, 0.0133], ["N", 0.9987, 0.3297, 0.0136], ["Ga", 0.168, 0.6675, 0.0549], ["Ga", 0.3326, 0.9993, 0.0547], ["Ga", 0.1665, 0.166, 0.0553], ["Ga", 0.3341, 0.5008, 0.0551], ["Ga", 0.4996, 0.8332, 0.0546], ["Ga", 0.4997, 0.3342, 0.055], ["Ga", 0.6673, 0.6675, 0.0548], ["Ga", 0.8334, 0.0001, 0.055], ["Ga", 0.666, 0.1662, 0.0552], ["Ga", 0.8329, 0.4999, 0.055], ["Ga", 0.0009, 0.8334, 0.0547], ["Ga", 0.9996, 0.3325, 0.0552], ["N", 0.0, 0.5, 0.0688], ["N", 0.1667, 0.8333, 0.0688], ["N", 0.0, 0.0, 0.0688], ["N", 0.1667, 0.3333, 0.0688], ["N", 0.3333, 0.6667, 0.0688], ["N", 0.3333, 0.1667, 0.0688], ["N", 0.5, 0.5, 0.0688], ["N", 0.6667, 0.8333, 0.0688], ["N", 0.5, 0.0, 0.0688], ["N", 0.6667, 0.3333, 0.0688], ["N", 0.8333, 0.6667, 0.0688], ["N", 0.8333, 0.1667, 0.0688], ["Ga", 0.0, 0.5, 0.1104], ["Ga", 0.1667, 0.8333, 0.1104], ["Ga", 0.0, 0.0, 0.1104], ["Ga", 0.1667, 0.3333, 0.1104], ["Ga", 0.3333, 0.6667, 0.1104], ["Ga", 0.3333, 0.1667, 0.1104], ["Ga", 0.5, 0.5, 0.1104], ["Ga", 0.6667, 0.8333, 0.1104], ["Ga", 0.5, 0.0, 0.1104], ["Ga", 0.6667, 0.3333, 0.1104], ["Ga", 0.8333, 0.6667, 0.1104], ["Ga", 0.8333, 0.1667, 0.1104], ["N", 0.1667, 0.6667, 0.124], ["N", 0.3333, 1.0, 0.124], ["N", 0.1667, 0.1667, 0.124], ["N", 0.3333, 0.5, 0.124], ["N", 0.5, 0.8333, 0.124], ["N", 0.5, 0.3333, 0.124], ["N", 0.6667, 0.6667, 0.124], ["N", 0.8333, 1.0, 0.124], ["N", 0.6667, 0.1667, 0.124], ["N", 0.8333, 0.5, 0.124], ["N", 0.0, 0.8333, 0.124], ["N", 1.0, 0.3333, 0.124], ["Ga", 0.1667, 0.6667, 0.1657], ["Ga", 0.3333, 1.0, 0.1657], ["Ga", 0.1667, 0.1667, 0.1657], ["Ga", 0.3333, 0.5, 0.1657], ["Ga", 0.5, 0.8333, 0.1657], ["Ga", 0.5, 0.3333, 0.1657], ["Ga", 0.6667, 0.6667, 0.1657], ["Ga", 0.8333, 1.0, 0.1657], ["Ga", 0.6667, 0.1667, 0.1657], ["Ga", 0.8333, 0.5, 0.1657], ["Ga", 0.0, 0.8333, 0.1657], ["Ga", 1.0, 0.3333, 0.1657], ["N", 0.0, 0.5, 0.1793], ["N", 0.1667, 0.8333, 0.1793], ["N", 0.0, 0.0, 0.1793], ["N", 0.1667, 0.3333, 0.1793], ["N", 0.3333, 0.6667, 0.1793], ["N", 0.3333, 0.1667, 0.1793], ["N", 0.5, 0.5, 0.1793], ["N", 0.6667, 0.8333, 0.1793], ["N", 0.5, 0.0, 0.1793], ["N", 0.6667, 0.3333, 0.1793], ["N", 0.8333, 0.6667, 0.1793], ["N", 0.8333, 0.1667, 0.1793], ["Ga", 0.0, 0.5, 0.2209], ["Ga", 0.1667, 0.8333, 0.2209], ["Ga", 0.0, 0.0, 0.2209], ["Ga", 0.1667, 0.3333, 0.2209], ["Ga", 0.3333, 0.6667, 0.2209], ["Ga", 0.3333, 0.1667, 0.2209], ["Ga", 0.5, 0.5, 0.2209], ["Ga", 0.6667, 0.8333, 0.2209], ["Ga", 0.5, 0.0, 0.2209], ["Ga", 0.6667, 0.3333, 0.2209], ["Ga", 0.8333, 0.6667, 0.2209], ["Ga", 0.8333, 0.1667, 0.2209], ["N", 0.1667, 0.6667, 0.2345], ["N", 0.3333, 1.0, 0.2345], ["N", 0.1667, 0.1667, 0.2345], ["N", 0.3333, 0.5, 0.2345], ["N", 0.5, 0.8333, 0.2345], ["N", 0.5, 0.3333, 0.2345], ["N", 0.6667, 0.6667, 0.2345], ["N", 0.8333, 1.0, 0.2345], ["N", 0.6667, 0.1667, 0.2345], ["N", 0.8333, 0.5, 0.2345], ["N", 0.0, 0.8333, 0.2345], ["N", 1.0, 0.3333, 0.2345], ["H", 0.3333, 1.0, 0.2562], ["H", 0.1667, 0.1667, 0.2562], ["H", 0.3333, 0.5, 0.2562], ["H", 0.5, 0.8333, 0.2562], ["H", 0.6667, 0.6667, 0.2562], ["H", 0.6667, 0.1667, 0.2562], ["H", 0.8333, 0.5, 0.2562], ["H", 0.0, 0.8333, 0.2562], ["H", 1.0, 0.3333, 0.2562], ["Ta", 0.4765, 0.181, 0.9336], ["Ta", 0.1296, 0.6963, 0.8693], ["O", 0.6485, 0.4698, 0.7339], ["O", 0.3345, 0.0131, 0.6794], ["O", 0.003, 0.876, 0.9037], ["O", 0.3375, 0.1739, 0.6362], ["O", 0.7832, 0.8305, 0.742], ["O", 0.9971, 0.8548, 0.7956], ["O", 0.3446, 0.6511, 0.958], ["O", 0.3466, 0.2934, 0.7476], ["Zn", 0.9224, 0.9389, 0.8202], ["Zn", 0.3487, 0.9312, 0.8275], ["O", 0.2782, 0.4297, 0.8294], ["Zn", 0.8734, 0.8428, 0.9398], ["O", 0.8547, 0.0045, 0.6805], ["O", 0.4918, 0.7058, 0.8202], ["Zn", 0.836, 0.7361, 0.8817], ["O", 0.0102, 0.4943, 0.9626], ["O", 0.6376, 0.3119, 0.6341], ["O", 0.195, 0.8923, 0.8617], ["O", 0.3304, 0.4904, 0.6803], ["Ta", 0.5142, 0.1788, 0.6596], ["O", 0.9988, 0.0033, 0.9609], ["O", 0.0208, 0.3457, 0.9192], ["O", 0.1757, 0.1707, 0.7998], ["O", 0.4886, 0.3282, 0.6814], ["O", 0.8813, 0.5685, 0.692], ["Zn", 0.4448, 0.4002, 0.8833], ["O", 0.9553, 0.6818, 0.7491], ["O", 0.6644, 0.858, 0.9597], ["O", 0.6397, 0.3144, 0.961], ["Ta", 0.6302, 0.6571, 0.8272], ["O", 0.1607, 0.8306, 0.6375], ["O", 0.6752, 0.3694, 0.8498], ["O", 0.8033, 0.0457, 0.9083], ["O", 0.6413, 0.1643, 0.6824], ["O", 0.8339, 0.4883, 0.9199], ["Ta", 0.6436, 0.2598, 0.8188], ["O", 0.6893, 0.8482, 0.6368], ["O", 0.7864, 0.7956, 0.847], ["Zn", 0.5826, 0.026, 0.7136], ["Zn", 0.3572, 0.7927, 0.7649], ["O", 0.1906, 0.3335, 0.9628], ["O", 0.0646, 0.0321, 0.8502], ["O", 0.5535, 0.5209, 0.8534], ["O", 0.1691, 0.6856, 0.9068], ["Zn", 0.1679, 0.4765, 0.9453], ["O", 0.7491, 0.1117, 0.7366], ["O", 0.6095, 0.1345, 0.9157], ["Ta", 0.2915, 0.6063, 0.8232], ["O", 0.8117, 0.9851, 0.7961], ["O", 0.5558, 0.2965, 0.787], ["O", 0.851, 0.6963, 0.636], ["Zn", 0.1639, 0.9954, 0.6576], ["O", 0.1671, 0.8075, 0.9591], ["O", 0.7018, 0.7116, 0.9143], ["Zn", 0.3186, 0.8055, 0.9389], ["O", 0.7892, 0.1558, 0.9608], ["Zn", 0.2924, 0.981, 0.7185], ["Ta", 0.7473, 0.9635, 0.7594], ["Ta", 0.1574, 0.0224, 0.8851], ["O", 0.5134, 0.8716, 0.6844], ["O", 0.4781, 0.1236, 0.7337], ["Ta", 0.338, 0.3449, 0.6618], ["O", 0.5279, 0.0796, 0.8293], ["O", 0.8151, 0.286, 0.8082], ["O", 0.8454, 0.6718, 0.9603], ["Ta", 0.9939, 0.1722, 0.6604], ["Zn", 0.8429, 0.3434, 0.9429], ["O", 0.5517, 0.8736, 0.7613], ["Zn", 0.9358, 0.2586, 0.7248], ["Zn", 0.6606, 0.0025, 0.6565], ["O", 0.0083, 0.4551, 0.7324], ["O", 0.8446, 0.1527, 0.635], ["O", 0.6819, 0.6099, 0.7938], ["O", 0.1658, 0.1739, 0.6773], ["O", 0.3164, 0.0649, 0.9094], ["Zn", 0.7597, 0.6521, 0.7562], ["Ta", 0.5097, 0.2953, 0.7486], ["O", 0.1605, 0.6622, 0.6854], ["Zn", 0.9727, 0.9782, 0.7162], ["Ta", 0.8256, 0.8203, 0.6609], ["Zn", 0.1713, 0.5169, 0.6603], ["O", 0.2679, 0.8836, 0.7898], ["O", 0.3136, 0.2224, 0.8628], ["Ta", 0.1055, 0.845, 0.7684], ["O", 0.1601, 0.3164, 0.6356], ["O", 0.018, 0.5046, 0.6364], ["Ta", 0.0352, 0.6148, 0.7171], ["O", 0.9809, 0.1193, 0.7421], ["O", 0.408, 0.5325, 0.9061], ["Zn", 0.6837, 0.5041, 0.9406], ["O", 0.1468, 0.9931, 0.7428], ["O", 0.2489, 0.6199, 0.787], ["O", 0.5051, 0.8314, 0.9185], ["O", 0.338, 0.1692, 0.9609], ["Zn", 0.6811, 0.5135, 0.6931], ["O", 0.1042, 0.5352, 0.8451], ["O", 0.2128, 0.7856, 0.7366], ["O", 0.345, 0.6799, 0.6392], ["Zn", 0.7951, 0.4274, 0.8817], ["Zn", 0.487, 0.6887, 0.671], ["Zn", 0.3288, 0.8348, 0.6614], ["Ta", 0.6542, 0.0083, 0.9349], ["Zn", 0.9475, 0.3509, 0.837], ["O", 0.9378, 0.6366, 0.8688], ["Zn", 0.1566, 0.1759, 0.7593], ["O", 0.668, 0.6777, 0.6805], ["O", 0.5262, 0.3452, 0.9138], ["O", 0.9927, 0.9959, 0.6357], ["Zn", 0.0034, 0.6499, 0.9406], ["Zn", 0.9969, 0.6498, 0.6545], ["O", 0.0363, 0.2449, 0.8527], ["Ta", 0.1893, 0.2316, 0.8361], ["O", 0.9819, 0.8628, 0.6858], ["O", 0.1069, 0.1574, 0.9029], ["O", 0.5358, 0.5468, 0.9602], ["O", 0.3131, 0.761, 0.8468], ["Ta", 0.9557, 0.2105, 0.8924], ["O", 0.8532, 0.2856, 0.8749], ["O", 0.004, 0.3029, 0.6852], ["O", 0.4995, 0.0186, 0.6353], ["Ta", 0.522, 0.6656, 0.9311], ["O", 0.4582, 0.4644, 0.6336], ["O", 0.4869, 0.0012, 0.9593], ["Zn", 0.1559, 0.1662, 0.9447]]}, "definitions": "The barrier for holes is the channel's valence edge less the insulator's, and that for electrons is the insulator's conduction edge less the channel's. By our own rule, the glass's valence edge passes over one filled level for every 20 anions, which in oxides usually puts it 0.2 to 0.7 eV under the highest, and with nitrogen can put it further. Its conduction edge passes over up to as many empty levels that are spread over fewer than ten atoms.", "run_times": ["r²SCAN and HSE06 on the channel's crystal (4 atoms): 11 s on 16 vCPUs (Intel Xeon).", "melt, quench and vibrations of the glass with PET-MAD, 6 runs (117 atoms): 2,397 to 2,559 s each on 4 vCPUs (AMD EPYC).", "r²SCAN relaxation of the glass in the DFT code, 6 runs (117 atoms): 251 to 1,018 s each on 16 vCPUs (AMD EPYC, Intel Xeon).", "levels of the glass in the DFT code, once with HSE06 and twice with dielectric-dependent PBE0, 6 runs (117 atoms): 317 to 947 s each on 16 vCPUs (AMD EPYC, Intel Xeon).", "melt and quench of the insulator on the channel with PET-MAD, 10 runs (294 atoms): 1,583 to 2,956 s each on 16 vCPUs (AMD EPYC).", "r²SCAN relaxation of the stack in the DFT code, 10 runs (384 atoms): 412 to 1,268 s each on 16 vCPUs (AMD EPYC, Intel Xeon)."]}